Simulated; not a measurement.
{"series": "Fluorite oxides with 2 Sc on cation sites and 1 anion vacancy, in a cell of 32 formula units, stress-free", "what_changes": "the host", "about": "These values are gathered from the members' own records, and the series may have further members that aren't given here. A pair of members is compared in the methods that have both. The methods disagree on it if two put it in opposite orders, each by more than any stated margin, and it's otherwise too close to tell if one is within that margin. Signs are counted likewise. A percentage is null where the mean size is within the margin. Agreement between methods doesn't show that they're right.", "quantities": [{"quantity": "the monoclinic (P2₁/c) phase's energy over the polar phase's, in meV per formula unit", "methods_and_checks": ["DFT, from structures that the learned potential PET-MAD proposed. Each semilocal functional has its own relaxations, and any other method is a single point on those of r²SCAN+rVV10. The nearest checks against measurements follow, for r²SCAN+rVV10. The tetragonal phase's energy over the monoclinic's at 0 K, against the heats of that change in hot HfO2 and ZrO2: 28% too high on 2 values (mark 30%); the change is 98% off. This missed our marks. Whether the dopants with which one lab found a high remanent polarisation (Y, La, Sr, Ba, Nd, Sm and Er) favour polar over monoclinic HfO2, at 6.25%, more than those with a low one (Al, Ga, In, Mg, Co and Ni): 42 of 42 pairs go the right way. This met our marks. The order within either group wasn't tested. Which way HfO2's phases move with more Y, Sr, Ba, Mg or Ce, against experiment: 5 of 6 go the right way. This met our marks. The wrong one is Mg's."], "members": [{"member": "Hf0.5Zr0.5O2", "r²SCAN+rVV10": -39.1, "r²SCAN": -55.2, "PBEsol": -55.3, "LDA": -43.3, "HSE06": -65.9}, {"member": "HfO2", "r²SCAN+rVV10": -45.5, "r²SCAN": -62.1, "LDA": -49.7, "HSE06": -70.4}, {"member": "ZrO2", "r²SCAN+rVV10": -35.2, "r²SCAN": -50.8, "PBEsol": -52.3, "LDA": -39.4, "HSE06": -63.8}, {"member": "Hf0.75Zr0.25O2", "r²SCAN+rVV10": -41.9, "r²SCAN": -58.3, "PBEsol": -58.0, "LDA": -46.1, "HSE06": -68.4}, {"member": "Hf0.25Zr0.75O2", "r²SCAN+rVV10": -37.9, "r²SCAN": -53.6, "PBEsol": -54.6, "LDA": -42.0, "HSE06": -65.3}]}, {"quantity": "the tetragonal (P4₂/nmc) phase's energy over the polar phase's, in meV per formula unit", "methods_and_checks": ["DFT, from structures that the learned potential PET-MAD proposed. Each semilocal functional has its own relaxations, and any other method is a single point on those of r²SCAN+rVV10. The nearest checks against measurements follow, for r²SCAN+rVV10. The tetragonal phase's energy over the monoclinic's at 0 K, against the heats of that change in hot HfO2 and ZrO2: 28% too high on 2 values (mark 30%); the change is 98% off. This missed our marks. Whether the dopants with which one lab found a high remanent polarisation (Y, La, Sr, Ba, Nd, Sm and Er) favour polar over monoclinic HfO2, at 6.25%, more than those with a low one (Al, Ga, In, Mg, Co and Ni): 42 of 42 pairs go the right way. This met our marks. The order within either group wasn't tested. Which way HfO2's phases move with more Y, Sr, Ba, Mg or Ce, against experiment: 5 of 6 go the right way. This met our marks. The wrong one is Mg's."], "members": [{"member": "Hf0.5Zr0.5O2", "r²SCAN+rVV10": 33.4, "r²SCAN": 37.9, "PBEsol": 32.1, "LDA": 17.5, "HSE06": 36.8}, {"member": "HfO2", "note": "Its own record lists a doubt. Of the Hf and Zr that could have eight bonds in the tetragonal cell, fewer keep them in r²SCAN (50%) than in r²SCAN+rVV10 (100%). So that cell has distorted there, and part of the difference between the functionals is one of structure.", "r²SCAN+rVV10": 56.8, "PBEsol": 53.5, "LDA": 43.5, "HSE06": 55.4}, {"member": "ZrO2", "r²SCAN+rVV10": 9.7, "r²SCAN": 15.8, "PBEsol": 10.0, "LDA": -8.9, "HSE06": 16.8}, {"member": "Hf0.75Zr0.25O2", "r²SCAN+rVV10": 45.4, "r²SCAN": 49.7, "PBEsol": 42.8, "LDA": 30.3, "HSE06": 46.3}, {"member": "Hf0.25Zr0.75O2", "r²SCAN+rVV10": 19.5, "r²SCAN": 25.1, "PBEsol": 19.0, "LDA": 1.8, "HSE06": 25.0}]}, {"quantity": "the polar phase's gap, in eV", "methods_and_checks": ["DFT, from structures that the learned potential PET-MAD proposed. Each semilocal functional has its own relaxations, and any other method is a single point on those of r²SCAN+rVV10. The gap counts a defect's level. The nearest checks against measurements follow. The HSE06 gap, against a film of Hf0.5Zr0.5O2: 6% too high on 1 value (mark 10%). This met our marks."], "members": [{"member": "Hf0.5Zr0.5O2", "r²SCAN+rVV10": 3.88, "r²SCAN": 3.95, "PBEsol": 3.49, "LDA": 3.45, "HSE06": 5.02}, {"member": "HfO2", "r²SCAN+rVV10": 3.9, "r²SCAN": 3.99, "PBEsol": 3.52, "LDA": 3.46, "HSE06": 5.06}, {"member": "ZrO2", "r²SCAN+rVV10": 3.79, "r²SCAN": 3.86, "PBEsol": 3.41, "LDA": 3.37, "HSE06": 4.92}, {"member": "Hf0.75Zr0.25O2", "r²SCAN+rVV10": 3.92, "r²SCAN": 4.01, "PBEsol": 3.54, "LDA": 3.49, "HSE06": 5.09}, {"member": "Hf0.25Zr0.75O2", "r²SCAN+rVV10": 3.87, "r²SCAN": 3.94, "PBEsol": 3.47, "LDA": 3.43, "HSE06": 5.01}], "agreement": {"margin": 0.03, "all methods": {"on_each_member's_sign": {"agree": 5, "disagree": 0}, "on_each_pair's_order": {"agree": 6, "disagree": 0, "too_close_to_tell": 4}}, "r²SCAN against r²SCAN+rVV10": {"on_each_member's_sign": {"agree": 5, "disagree": 0}, "on_each_pair's_order": {"agree": 6, "disagree": 0, "too_close_to_tell": 4}, "mean_difference": 0.078, "mean_absolute_difference_as_percent_of_the_mean_size": 2.0, "mean_absolute_difference_in_changes_between_members_as_percent_of_their_mean_size": 20.7}, "PBEsol against r²SCAN+rVV10": {"on_each_member's_sign": {"agree": 5, "disagree": 0}, "on_each_pair's_order": {"agree": 6, "disagree": 0, "too_close_to_tell": 4}, "mean_difference": -0.386, "mean_absolute_difference_as_percent_of_the_mean_size": 10.0, "mean_absolute_difference_in_changes_between_members_as_percent_of_their_mean_size": 17.2}, "LDA against r²SCAN+rVV10": {"on_each_member's_sign": {"agree": 5, "disagree": 0}, "on_each_pair's_order": {"agree": 6, "disagree": 0, "too_close_to_tell": 4}, "mean_difference": -0.432, "mean_absolute_difference_as_percent_of_the_mean_size": 11.2, "mean_absolute_difference_in_changes_between_members_as_percent_of_their_mean_size": 17.2}, "HSE06 against r²SCAN+rVV10": {"on_each_member's_sign": {"agree": 5, "disagree": 0}, "on_each_pair's_order": {"agree": 6, "disagree": 0, "too_close_to_tell": 4}, "mean_difference": 1.15, "mean_absolute_difference_as_percent_of_the_mean_size": 29.6, "mean_absolute_difference_in_changes_between_members_as_percent_of_their_mean_size": 34.5}}}, {"quantity": "the barrier to uniform reversal by the tetragonal structure, in meV per formula unit", "methods_and_checks": ["DFT, from structures that the learned potential PET-MAD proposed. Each semilocal functional has its own relaxations, and any other method is a single point on those of r²SCAN+rVV10. A barrier is its top over the starting state, so it leaves out the larger climb from any lower structure on the way. Barriers have no measured values. The nearest checks against measurements follow, for r²SCAN+rVV10. The steepest slope of a uniform reversal's energy against its polarisation, on the route where it's least, against the coercive fields along c of (111) HfO2 films with Ce, Y or Zr: 7.7 times as large on 5 values (mark 50%). This missed our marks. Films switch by nuclei and moving walls."], "members": [{"member": "Hf0.5Zr0.5O2", "r²SCAN+rVV10": 47.0, "r²SCAN": 47.8, "PBEsol": 44.9, "LDA": 41.1, "HSE06": 45.4}, {"member": "HfO2", "r²SCAN+rVV10": 66.5, "r²SCAN": 67.4, "PBEsol": 62.4, "LDA": 59.3, "HSE06": 62.7}, {"member": "ZrO2", "r²SCAN+rVV10": 29.8, "r²SCAN": 30.2, "PBEsol": 29.6, "LDA": 25.2, "HSE06": 30.2}, {"member": "Hf0.75Zr0.25O2", "r²SCAN+rVV10": 56.3, "r²SCAN": 57.6, "PBEsol": 53.4, "LDA": 49.8, "HSE06": 53.9}, {"member": "Hf0.25Zr0.75O2", "r²SCAN+rVV10": 35.2, "r²SCAN": 35.5, "PBEsol": 34.3, "LDA": 30.1, "HSE06": 34.9}], "agreement": {"margin": 2.0, "all methods": {"on_each_member's_sign": {"agree": 5, "disagree": 0}, "on_each_pair's_order": {"agree": 10, "disagree": 0}}, "r²SCAN against r²SCAN+rVV10": {"on_each_member's_sign": {"agree": 5, "disagree": 0}, "on_each_pair's_order": {"agree": 10, "disagree": 0}, "mean_difference": 0.74, "mean_absolute_difference_as_percent_of_the_mean_size": 1.6, "mean_absolute_difference_in_changes_between_members_as_percent_of_their_mean_size": 2.6}, "PBEsol against r²SCAN+rVV10": {"on_each_member's_sign": {"agree": 5, "disagree": 0}, "on_each_pair's_order": {"agree": 10, "disagree": 0}, "mean_difference": -2.04, "mean_absolute_difference_as_percent_of_the_mean_size": 4.3, "mean_absolute_difference_in_changes_between_members_as_percent_of_their_mean_size": 10.4}, "LDA against r²SCAN+rVV10": {"on_each_member's_sign": {"agree": 5, "disagree": 0}, "on_each_pair's_order": {"agree": 10, "disagree": 0}, "mean_difference": -5.86, "mean_absolute_difference_as_percent_of_the_mean_size": 12.5, "mean_absolute_difference_in_changes_between_members_as_percent_of_their_mean_size": 7.0}, "HSE06 against r²SCAN+rVV10": {"on_each_member's_sign": {"agree": 5, "disagree": 0}, "on_each_pair's_order": {"agree": 10, "disagree": 0}, "mean_difference": -1.54, "mean_absolute_difference_as_percent_of_the_mean_size": 3.6, "mean_absolute_difference_in_changes_between_members_as_percent_of_their_mean_size": 11.1}}}, {"quantity": "the barrier to uniform reversal across the cation planes, in meV per formula unit", "methods_and_checks": ["DFT, from structures that the learned potential PET-MAD proposed. Each semilocal functional has its own relaxations, and any other method is a single point on those of r²SCAN+rVV10. A barrier is its top over the starting state, so it leaves out the larger climb from any lower structure on the way. Barriers have no measured values. The nearest checks against measurements follow, for r²SCAN+rVV10. The steepest slope of a uniform reversal's energy against its polarisation, on the route where it's least, against the coercive fields along c of (111) HfO2 films with Ce, Y or Zr: 7.7 times as large on 5 values (mark 50%). This missed our marks. Films switch by nuclei and moving walls."], "members": [{"member": "Hf0.5Zr0.5O2", "r²SCAN+rVV10": 149.3, "r²SCAN": 159.9, "PBEsol": 150.2, "LDA": 148.0, "HSE06": 177.7}, {"member": "HfO2", "r²SCAN+rVV10": 166.3, "r²SCAN": 177.5, "PBEsol": 166.0, "LDA": 162.6, "HSE06": 193.8}, {"member": "ZrO2", "r²SCAN+rVV10": 132.6, "r²SCAN": 143.2, "PBEsol": 135.2, "LDA": 133.3, "HSE06": 162.7}, {"member": "Hf0.75Zr0.25O2", "r²SCAN+rVV10": 158.4, "r²SCAN": 169.4, "PBEsol": 158.6, "LDA": 156.2, "HSE06": 186.4}, {"member": "Hf0.25Zr0.75O2", "r²SCAN+rVV10": 139.8, "r²SCAN": 150.2, "PBEsol": 141.5, "LDA": 139.9, "HSE06": 168.8}], "agreement": {"margin": 2.0, "all methods": {"on_each_member's_sign": {"agree": 5, "disagree": 0}, "on_each_pair's_order": {"agree": 10, "disagree": 0}}, "r²SCAN against r²SCAN+rVV10": {"on_each_member's_sign": {"agree": 5, "disagree": 0}, "on_each_pair's_order": {"agree": 10, "disagree": 0}, "mean_difference": 10.8, "mean_absolute_difference_as_percent_of_the_mean_size": 7.2, "mean_absolute_difference_in_changes_between_members_as_percent_of_their_mean_size": 2.3}, "PBEsol against r²SCAN+rVV10": {"on_each_member's_sign": {"agree": 5, "disagree": 0}, "on_each_pair's_order": {"agree": 10, "disagree": 0}, "mean_difference": 1.02, "mean_absolute_difference_as_percent_of_the_mean_size": 0.8, "mean_absolute_difference_in_changes_between_members_as_percent_of_their_mean_size": 8.5}, "LDA against r²SCAN+rVV10": {"on_each_member's_sign": {"agree": 5, "disagree": 0}, "on_each_pair's_order": {"agree": 10, "disagree": 0}, "mean_difference": -1.28, "mean_absolute_difference_as_percent_of_the_mean_size": 1.1, "mean_absolute_difference_in_changes_between_members_as_percent_of_their_mean_size": 12.9}, "HSE06 against r²SCAN+rVV10": {"on_each_member's_sign": {"agree": 5, "disagree": 0}, "on_each_pair's_order": {"agree": 10, "disagree": 0}, "mean_difference": 28.6, "mean_absolute_difference_as_percent_of_the_mean_size": 19.2, "mean_absolute_difference_in_changes_between_members_as_percent_of_their_mean_size": 7.2}}}, {"quantity": "the barrier on the lowest free path found, in meV per formula unit", "methods_and_checks": ["DFT, from structures that the learned potential PET-MAD proposed. Each semilocal functional has its own relaxations, and any other method is a single point on those of r²SCAN+rVV10. A barrier is its top over the starting state, so it leaves out the larger climb from any lower structure on the way. On a free path the rows of atoms needn't reverse in step, so its barrier depends on the cell's size. The main method is r²SCAN+rVV10. The other methods have only the saddle that is highest in the main one. Barriers have no measured values. The nearest checks against measurements follow, for r²SCAN+rVV10. The steepest slope of a uniform reversal's energy against its polarisation, on the route where it's least, against the coercive fields along c of (111) HfO2 films with Ce, Y or Zr: 7.7 times as large on 5 values (mark 50%). This missed our marks. Films switch by nuclei and moving walls."], "members": [{"member": "Hf0.5Zr0.5O2", "note": "Its rows are in step at its top.", "r²SCAN+rVV10": 44.2, "r²SCAN": 45.1, "PBEsol": 42.0, "LDA": 37.8, "HSE06": 43.0}, {"member": "HfO2", "r²SCAN+rVV10": 53.4, "r²SCAN": 57.9, "PBEsol": 52.1, "LDA": 50.9, "HSE06": 63.3}, {"member": "ZrO2", "note": "Its rows are in step at its top.", "r²SCAN+rVV10": 27.9, "r²SCAN": 28.6, "PBEsol": 27.7, "LDA": 22.7, "HSE06": 28.7}, {"member": "Hf0.75Zr0.25O2", "r²SCAN+rVV10": 50.3, "r²SCAN": 54.6, "PBEsol": 49.4, "LDA": 48.4}, {"member": "Hf0.25Zr0.75O2", "note": "Its rows are in step at its top.", "r²SCAN+rVV10": 32.6, "r²SCAN": 33.4, "PBEsol": 31.8, "LDA": 27.1, "HSE06": 32.6}]}, {"quantity": "the polarisation that reverses by the tetragonal structure, in μC/cm²", "methods_and_checks": ["DFT, from structures that the learned potential PET-MAD proposed. Each semilocal functional has its own relaxations, and any other method is a single point on those of r²SCAN+rVV10. The nearest checks against measurements follow, for r²SCAN+rVV10. The polarisation by the tetragonal route, against spontaneous ones inferred from Y-doped HfO2 films: 12% off on 3 values (mark 20%). This met our marks. That polarisation, against √3 times the remanent one of (111) HfO2 films with Ce, Y or Zr: 2.1 times as large on 5 values (mark 20%); the changes are 46% off; 2 of 2 go the right way. This missed our marks. A remanent value counts only the part of a film that is polar and switches."], "members": [{"member": "Hf0.5Zr0.5O2", "r²SCAN+rVV10": 50.1, "r²SCAN": 48.4, "PBEsol": 50.7, "LDA": 52.6}, {"member": "HfO2", "r²SCAN+rVV10": 50.3, "r²SCAN": 48.7, "PBEsol": 50.7, "LDA": 53.0}, {"member": "ZrO2", "r²SCAN+rVV10": 49.6, "r²SCAN": 47.8, "PBEsol": 50.3, "LDA": 52.0}, {"member": "Hf0.75Zr0.25O2", "r²SCAN+rVV10": 50.3, "r²SCAN": 48.7, "PBEsol": 50.9, "LDA": 52.9}, {"member": "Hf0.25Zr0.75O2", "r²SCAN+rVV10": 49.7, "r²SCAN": 48.0, "PBEsol": 50.4}]}, {"quantity": "the polarisation that reverses across the cation planes, in μC/cm²", "methods_and_checks": ["DFT, from structures that the learned potential PET-MAD proposed. Each semilocal functional has its own relaxations, and any other method is a single point on those of r²SCAN+rVV10. The nearest checks against measurements follow, for r²SCAN+rVV10. The polarisation by the tetragonal route, against spontaneous ones inferred from Y-doped HfO2 films: 12% off on 3 values (mark 20%). This met our marks. That polarisation, against √3 times the remanent one of (111) HfO2 films with Ce, Y or Zr: 2.1 times as large on 5 values (mark 20%); the changes are 46% off; 2 of 2 go the right way. This missed our marks. A remanent value counts only the part of a film that is polar and switches."], "members": [{"member": "Hf0.5Zr0.5O2", "r²SCAN+rVV10": 66.8, "r²SCAN": 67.9, "PBEsol": 66.6, "LDA": 66.6}, {"member": "HfO2", "r²SCAN+rVV10": 67.5, "r²SCAN": 68.5, "PBEsol": 67.2, "LDA": 67.0}, {"member": "ZrO2", "r²SCAN+rVV10": 66.4, "r²SCAN": 67.6, "PBEsol": 66.2, "LDA": 66.4}, {"member": "Hf0.75Zr0.25O2", "r²SCAN+rVV10": 67.3, "r²SCAN": 68.2, "PBEsol": 66.9, "LDA": 66.8}, {"member": "Hf0.25Zr0.75O2", "r²SCAN+rVV10": 66.5, "r²SCAN": 67.6, "PBEsol": 66.3, "LDA": 66.3}], "agreement": {"margin": 0.3, "all methods": {"on_each_member's_sign": {"agree": 5, "disagree": 0}, "on_each_pair's_order": {"agree": 5, "disagree": 0, "too_close_to_tell": 5}}, "r²SCAN against r²SCAN+rVV10": {"on_each_member's_sign": {"agree": 5, "disagree": 0}, "on_each_pair's_order": {"agree": 5, "disagree": 0, "too_close_to_tell": 5}, "mean_difference": 1.06, "mean_absolute_difference_as_percent_of_the_mean_size": 1.6, "mean_absolute_difference_in_changes_between_members_as_percent_of_their_mean_size": 23.3}, "PBEsol against r²SCAN+rVV10": {"on_each_member's_sign": {"agree": 5, "disagree": 0}, "on_each_pair's_order": {"agree": 6, "disagree": 0, "too_close_to_tell": 4}, "mean_difference": -0.26, "mean_absolute_difference_as_percent_of_the_mean_size": 0.4, "mean_absolute_difference_in_changes_between_members_as_percent_of_their_mean_size": 16.7}, "LDA against r²SCAN+rVV10": {"on_each_member's_sign": {"agree": 5, "disagree": 0}, "on_each_pair's_order": {"agree": 5, "disagree": 0, "too_close_to_tell": 5}, "mean_difference": -0.28, "mean_absolute_difference_as_percent_of_the_mean_size": 0.4, "mean_absolute_difference_in_changes_between_members_as_percent_of_their_mean_size": 43.3}}}]}